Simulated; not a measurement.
{"formula": "PtAl", "space_group": "C2/m", "property": "relaxed structure and formation energy", "method": {"name": "r²SCAN", "program": "our DFT code", "known_error": "On alloys and other crystals with few anions or none in our tests, it missed measured formation enthalpies by 0.05 eV per atom and volumes by 1.5% on average. Its competing phases and elements may have used any of our builds. Put on one zero, their energies agreed within 0.13 meV per atom in nine of ten, but about one magnetic run in fifty ended in another state."}, "notes": ["A learned potential took the relaxation's first steps, and DFT finished it. No distortion of lower symmetry was looked for, except any that an order of spins or orbitals brings, so the crystal may be unstable against one.", "The values with spin–orbit coupling rest on a further run, with no atom moved. All the others leave it out. In our tests on six compounds, our DFT code and VASP differed by 0.01 eV per atom on average in the coupling's effect on the formation energy.", "The hull is built from a list of measured and predicted phases of these elements, in the same method. Most of those were relaxed by a learned potential and then loosely by DFT, which in a few left the potential's cell as it was.", "In our tests the cohesive energies of 22 transition metals missed by 0.4 eV per atom on average, and a compound carries its elements' errors in proportion.", "The states at the Fermi level are averaged over about 0.1 eV.", "The formation energy is relative to fcc Pt and fcc Al."], "values": {"formation_energy_eV_per_atom": -1.034, "energy_above_hull_meV_per_atom": 76, "cohesive_energy_eV_per_atom": 5.67, "band_gap_eV": 0.0, "states_at_fermi_level_per_eV_per_atom": 0.18, "unenhanced_sommerfeld_coefficient_mJ_per_K2_per_mol_of_atoms": 0.41, "density_g_per_cm3": 12.62, "volume_Å3_per_atom": 14.61, "magnetic_order": "none", "formation_energy_with_spin_orbit_eV_per_atom": -1.004, "band_gap_with_spin_orbit_eV": 0.0, "states_at_fermi_level_with_spin_orbit_per_eV_per_atom": 0.18, "dimensions_of_bonding": 3, "is_polar": false, "nearest_neighbours_Å": {"Pt–Al": 2.57}, "neighbours": {"Pt": "7 Al at 2.57 to 2.69 Å and 4 Pt (1 at 2.85, 2 at 2.96 and 1 at 3.01 Å)", "Al": "7 Pt at 2.57 to 2.69 Å and 4 Al (2 at 2.91, 1 at 2.94 and 1 at 2.98 Å)"}, "lowest_mixture_of_other_formulas": [{"formula": "Pt2Al3", "space_group": "P-3m1", "share_of_atoms": 0.556, "formation_energy_eV_per_atom": -1.083, "structure_is_from": "the Materials Project"}, {"formula": "Pt5Al3", "space_group": "Pbam", "share_of_atoms": 0.444, "formation_energy_eV_per_atom": -0.96, "structure_is_from": "the Materials Project"}], "energy_above_that_mixture_meV_per_atom": -6}, "measured": ["Measured on AlPt (P213): Sommerfeld coefficient 0.43 mJ/(K² mol of atoms) (roughly, at low temperatures, from the heat capacity, on a single crystal).", "Measured on AlPt (P213): band gap 0 eV (a metal, no gap).", "Measured on PtAl (cubic chiral B20 (FeSi type), P213): band gap 0 eV (metallic, no gap).", "Measured on PtAl (P213): density 12.8 g/cm³ (X-ray).", "Measured on PtAl (P213): formation enthalpy -47.95 kcal/mol (298 K).", "Measured on AlPt (P213): formation enthalpy -199.9 kJ/mol (quoted from the de Boer and Pretorius compilations)."], "structure": {"cell": {"a": 8.997, "b": 3.188, "c": 4.242, "beta": 106.14}, "sites": [["Pt", "4i", 0.1171, 0, 0.3058], ["Al", "4i", 0.3808, 0, 0.1834]], "relaxed_in": "r²SCAN", "before_relaxation": {"source": "a calculated one from the Alexandria database", "space_group": "C2/m", "cell": {"a": 9.056, "b": 3.214, "c": 4.275, "beta": 106.25}, "sites": [["Pt", "4i", 0.1171, 0, 0.3056], ["Al", "4i", 0.3801, 0, 0.183]]}}, "notes_on_the_results": {"notes": ["The crystal lies 76 meV per atom above another structure of this formula, one from the Materials Project in space group P2_13. That structure has a formation energy of −1.110 eV per atom and 14.5 Å³ per atom, and is listed with 8 atoms in its primitive cell. On its own mesh of k-points, that structure's gap is zero in r²SCAN. The Materials Project or the COD lists a sample in that space group.", "No lower state came from starting with parallel spins."]}, "run_times": {"relaxation_and_ground_state": ["The learned potential PET-MAD, first guess at the structure, which DFT may not use (4 atoms): 12 s on 4 vCPUs (Intel Xeon).", "Our DFT code, r²SCAN single point, 4 runs (4 atoms): from 4 s (588 k-points, light settings) to 14 s (588 k-points, spin-polarised, light settings) on 4 vCPUs (Intel Xeon), summing to 35 s.", "Our DFT code, r²SCAN relaxation, 2 runs (4 atoms, 6 steps): 9 s (720 k-points) and 20 s (3,920 k-points) on 16 vCPUs (Intel Xeon).", "Our DFT code, r²SCAN single point with band energies (4 atoms, 768 k-points, bands at 1,056 k-points): 6 s on 16 vCPUs (Intel Xeon).", "Our DFT code, r²SCAN single point with density of states (4 atoms, 2,520 k-points): 9 s on 16 vCPUs (Intel Xeon).", "Our DFT code, r²SCAN+SOC single point with density of states (4 atoms, 2,520 k-points): 21 s on 16 vCPUs (Intel Xeon).", "Together these used 20 vCPU-minutes."]}}